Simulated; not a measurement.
{"formula": "Ca6ON2F3", "space_group": "C2/m", "property": "electric field gradients and quadrupole couplings", "method": {"name": "r²SCAN", "program": "dft", "known_error": "In our tests on 74 crystals, none a known magnet or with a U, 83 quadrupole couplings lay typically 10% from the measured ones, but small ones can be far off, and in four salts with nearly degenerate d orbitals Fe's Mössbauer splittings were mostly 1.6 to 3 times too large."}, "notes": ["The gradients are for atoms at rest. Vzz is the tensor's principal value of largest size. A coupling is the size of eQVzz/h, for the isotope's tabulated quadrupole moment Q (Stone, IAEA, INDC(NDS)-0833, 2021). A site's number counts its element's sites in the structure's order.", "The gradients are those of the magnetic state, whose order, uneven filling of the orbitals or slight distortion can give a site a gradient or an asymmetry that the structure's symmetry forbids. Where it makes a site's atoms differ, the largest is given. An NQR line leaves out the hyperfine field of that order, which would split it.", "The remaining notes are on the crystal's structure and ground state.", "r²SCAN can choose the wrong magnetic order, or give one to a crystal that really has none."], "caution": "Some of these results are doubtful; see the notes after them.", "values": {"sites": {"Ca1": {"Vzz_1e21_V_per_m2": -0.54, "asymmetry": 0.41, "isotope": "43Ca", "quadrupole_coupling_size_MHz": 0.532, "highest_NQR_line_MHz": 0.112}, "Ca2": {"Vzz_1e21_V_per_m2": -1.57, "asymmetry": 0.57, "isotope": "43Ca", "quadrupole_coupling_size_MHz": 1.55, "highest_NQR_line_MHz": 0.322}, "O": {"Vzz_1e21_V_per_m2": -1.09, "asymmetry": 0.77, "isotope": "17O", "quadrupole_coupling_size_MHz": 0.673, "highest_NQR_line_MHz": 0.185}, "N": {"Vzz_1e21_V_per_m2": 0.73, "asymmetry": 0.84, "Vzz_axis": "at 50° to its shortest bond (to Ca)", "isotope": "14N", "quadrupole_coupling_size_MHz": 0.36, "highest_NQR_line_MHz": 0.346}, "F1": {"Vzz_1e21_V_per_m2": 1.02, "asymmetry": 0.49}, "F2": {"Vzz_1e21_V_per_m2": -1.16, "asymmetry": 0.56}}}, "structure": {"cell": {"a": 5.962, "b": 10.833, "c": 6.037, "beta": 105.02}, "sites": [["Ca", "4i", 0.2825, 0, 0.7852], ["Ca", "8j", 0.2236, 0.1674, 0.2253], ["O", "2a", 0, 0, 0], ["N", "4g", 0, 0.334, 0], ["F", "2d", 0, 0.5, 0.5], ["F", "4h", 0, 0.2244, 0.5]], "relaxed_in": "r²SCAN", "starting_structure": "a calculated one from the Alexandria database"}, "ground_state": {"method": "r²SCAN", "program": "dft", "energy_above_hull_meV_per_atom": 79, "magnetic_order": "ferromagnetic", "kind_of_order_is_decided_in_this_method": false}, "notes_on_the_results": {"notes": ["By Löwdin's projections, N's p orbital along the axis of Vzz holds 1.45 electrons, and the two across it 1.46 each on average. These counts move charge from anions to cations, so they compare only between sites with like neighbours, and to about 0.03 electron. In our tests an imbalance of under 0.2 electron followed the gradient poorly.", "Where the asymmetry is near 1, Vzz's sign and axis say little.", "The remaining notes are on the crystal's structure and ground state.", "The magnetic order is undecided, since a rougher run with opposed spins, which are slight within the atomic spheres, ended near or below parallel spins and wasn't followed up.", "In r²SCAN, a gap as narrow as this crystal's is often half the real one, or less."]}, "run_times": {"this_property": ["r²SCAN single point with electric field gradients (12 atoms, 200 k-points, spin-polarised): 23 s on 16 vCPUs (AMD EPYC).", "r²SCAN single point (12 atoms, 200 k-points, spin-polarised): 27 s on 16 vCPUs (AMD EPYC).", "Together these used 13 vCPU-minutes."]}}